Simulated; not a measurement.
{"material": "amorphous SiO₂/largely crystalline HfO₂ with an oxide layer of 50% La and 50% Mo", "family": "dipole layers between amorphous silica and largely crystalline hafnia", "design": {"dopant": "La", "codopant": "Mo", "share": 50}, "added_cations_1e14_per_cm2": {"La": 3.63, "Mo": 3.63}, "method": "Learned potentials made this structure. NEP89 quenched the two films, and PET-MAD relaxed them, and then, with every mass set to 25 u, melted the middle of the stack at 5000 K, held it at 3200 K for 4.5 ps, cooled it to 1400 K in 9 ps and then to 100 K, and relaxed it. r²SCAN at 500 eV (PAW, Γ point, dipole correction) then relaxed it for up to 12 steps, towards 0.12 eV/Å. Atoms tagged 0 stayed where the potentials put them, and those tagged 2 moved as one body. The undoped stacks' and crystalline oxides' values were calculated beforehand in the DFT code, with the same PAW files. A threshold shift is the vacuum step of a blank, which is the same stack with a layer of HfO₂, less this stack's.", "check_against_measurements": "This method missed its check: for six elements, differences between mean shifts were 0.32 V off, where 0.25 was allowed and predicting no change gives 0.44. That supports a large change's direction, and not its size. The other quantities are unchecked. No measured shift was compared for Mo.", "limits": "There is no silicon channel, gate metal or fixed charge, and the layer was put at the interface by hand. The potentials have no explicit long-range electrostatics. PET-MAD's energies favour large dipoles more than r²SCAN's do, so it probably exaggerates differences between layers. The slab's free faces can set its gap. The melt's height is fixed by an assumed volume for each oxide, which the added thickness mostly repeats.", "note": "This is one small glass. Its step scatters from glass to glass by 0.6 to 1.2 V, depending on the layer, so only the mean of many is a prediction. A state's shares are as the DFT code divides it among the atoms, and another division would give other shares.", "zero_of_the_shifts": "The blank only adds HfO₂ to HfO₂, which should shift nothing, yet its vacuum step lies 0.26 ± 0.05 V from that of the stack with no layer, for an unknown cause. So the zero of these shifts is unsure by about that much, and those from the blank were mostly more negative than the measured ones.", "threshold_shift_of_all_cells_V": {"mean": -0.446, "standard_error": 0.066, "cells": 127, "mean_from_the_stack_with_no_layer": -0.179}, "r2SCAN": {"vacuum_step_hafnia_less_silica_eV": -2.035, "slab_gap_eV": 2.637, "highest_filled_state_shares": {"Si": 0.03, "O": 0.95, "Hf": 0.0, "La": 0.01, "Mo": 0.0}, "lowest_empty_state_shares": {"Si": 0.01, "O": 0.39, "Hf": 0.05, "La": 0.0, "Mo": 0.55}, "threshold_shift_V": 1.183, "largest_force_left_eV_per_angstrom": 0.118, "dopants": {"La": {"effective_coordination_number": 4.71, "oxygen_bond_angstrom": 2.378, "share_of_its_oxygens_on_Si": 0.3, "share_of_its_oxygens_on_Hf": 0.35}, "Mo": {"effective_coordination_number": 4.45, "oxygen_bond_angstrom": 1.822, "share_of_its_oxygens_on_Si": 0.26, "share_of_its_oxygens_on_Hf": 0.37}}, "Si_O_Si_bridges": 43, "oxygens_on_one_Si": 10, "O_O_bonds": 0}, "structure_from_the_learned_potentials": {"cell_angstrom": [10.5, 10.5, 30.0], "elements": "Si O Si O O O O O O Si O O O O Si Si O Si O Si O O O O Si O Si Si O O Si O O Si Si Si O O O Si O Si O O O Si Si Si Si O O O O O O O O O O O Si Si O O Si O O Si O O O O O O O Hf Hf O O Hf O O O Hf O O Hf O Hf O O Hf O Hf O O Hf Hf O O Hf O O Hf O O O O Hf Hf Hf O O O O O Hf O Hf O O O O O O O O Hf Hf O O O Hf Hf Hf O O O O O O Hf Hf O O La O Mo Mo O O La O O O O O La O La Mo O O O O O O O Mo O", "tags": "00010100001101010001111001111001111101100101001000011001000111011110001111212111112121212121211111221211212122221112212222211211122122121222122211111111111111111111111111", "positions_angstrom": [[9.522, 5.212, 6.354], [1.116, 10.161, 7.565], [8.882, 2.516, 6.348], [2.244, 7.996, 11.947], [2.77, 6.05, 5.522], [7.824, 1.473, 12.804], [8.828, 3.955, 5.571], [6.67, 3.954, 8.92], [2.35, 8.626, 5.64], [1.227, 9.735, 5.975], [9.99, 7.61, 12.304], [7.788, 5.914, 12.146], [7.623, 1.512, 6.08], [4.3, 8.03, 10.195], [9.323, 7.994, 6.294], [3.476, 4.47, 9.084], [2.025, 3.406, 5.26], [4.542, 7.228, 8.805], [2.175, 1.933, 7.31], [2.026, 1.45, 11.318], [8.841, 1.494, 10.272], [0.375, 1.814, 8.871], [0.626, 2.348, 11.294], [5.944, 7.46, 7.986], [6.15, 8.318, 6.606], [1.918, 0.406, 12.51], [8.423, 7.342, 11.798], [9.868, 7.959, 9.399], [2.422, 0.711, 9.877], [8.635, 5.38, 7.722], [1.447, 2.0, 5.853], [7.281, 10.243, 10.606], [6.157, 2.157, 10.873], [6.075, 9.069, 13.156], [8.264, 2.048, 14.254], [10.078, 2.52, 10.068], [1.71, 0.561, 5.132], [4.266, 3.077, 9.289], [4.805, 8.126, 12.797], [3.375, 7.465, 6.09], [9.518, 6.581, 5.512], [6.792, 0.884, 11.676], [7.717, 8.217, 6.186], [4.545, 5.676, 9.215], [3.365, 7.484, 7.716], [2.111, 4.739, 6.236], [0.917, 7.068, 11.662], [8.258, 4.146, 8.697], [6.875, 0.624, 7.247], [3.033, 4.495, 7.531], [9.944, 7.774, 7.8], [5.724, 0.038, 12.54], [8.212, 3.668, 14.29], [5.924, 9.937, 6.699], [8.842, 2.826, 7.945], [9.836, 9.56, 9.779], [4.935, 7.755, 5.635], [0.576, 4.932, 6.734], [10.242, 9.147, 5.606], [0.644, 7.2, 10.046], [8.553, 0.034, 9.644], [5.786, 2.653, 9.361], [5.98, 1.523, 8.239], [8.512, 7.434, 10.154], [3.79, 7.534, 11.682], [9.322, 3.992, 9.975], [7.46, 8.437, 12.538], [1.67, 0.915, 8.462], [10.326, 1.927, 5.976], [8.086, 10.448, 8.092], [2.406, 4.547, 10.283], [3.931, 5.934, 11.907], [1.248, 8.762, 21.016], [6.976, 6.47, 18.899], [1.336, 4.596, 24.863], [1.334, 10.136, 19.575], [8.342, 6.041, 23.333], [8.684, 8.045, 16.624], [10.16, 0.993, 19.262], [10.134, 7.505, 20.708], [7.569, 3.132, 17.675], [3.225, 3.832, 18.982], [6.584, 2.205, 22.857], [10.105, 2.304, 20.755], [1.33, 2.152, 24.801], [8.32, 3.498, 20.339], [3.085, 3.448, 24.44], [1.368, 6.242, 21.227], [6.586, 3.455, 24.444], [4.786, 1.1, 21.194], [4.839, 9.847, 24.86], [3.077, 2.676, 20.671], [10.083, 7.448, 22.842], [2.972, 7.479, 20.739], [10.075, 8.988, 19.2], [1.374, 1.11, 21.189], [8.471, 10.191, 19.544], [3.062, 2.395, 17.333], [6.589, 10.175, 23.047], [8.342, 9.853, 24.858], [4.817, 0.056, 19.396], [3.089, 4.919, 23.048], [7.676, 0.254, 17.712], [6.716, 7.47, 20.667], [10.086, 10.174, 23.036], [8.379, 8.68, 20.948], [3.084, 2.198, 22.852], [8.29, 1.016, 21.136], [4.84, 0.79, 23.338], [10.089, 8.702, 24.426], [1.337, 0.786, 23.325], [10.078, 2.202, 22.846], [2.211, 1.398, 15.906], [2.937, 1.256, 19.056], [1.085, 3.584, 20.308], [8.338, 2.16, 24.809], [4.84, 6.038, 23.336], [7.158, 1.559, 15.404], [3.091, 8.7, 24.43], [6.6, 7.453, 22.851], [3.093, 7.446, 22.847], [3.091, 10.171, 23.039], [4.833, 4.599, 24.868], [1.796, 9.244, 17.749], [4.856, 6.761, 21.128], [1.339, 7.405, 24.795], [6.234, 9.169, 14.739], [1.576, 5.043, 18.747], [8.381, 5.124, 19.124], [8.349, 7.409, 24.808], [6.588, 4.926, 23.054], [8.319, 6.148, 21.108], [8.337, 0.794, 23.331], [1.338, 6.033, 23.329], [6.428, 2.635, 20.878], [4.832, 2.156, 24.814], [10.177, 5.953, 19.266], [4.844, 7.406, 24.806], [8.338, 4.603, 24.865], [10.088, 4.92, 23.044], [4.827, 3.682, 21.038], [6.594, 8.703, 24.436], [10.085, 3.449, 24.436], [1.34, 9.847, 24.85], [9.772, 1.64, 14.687], [0.202, 3.893, 15.188], [6.132, 1.703, 19.174], [2.239, 7.766, 16.793], [6.604, 1.782, 17.161], [3.165, 2.567, 11.666], [9.763, 6.177, 14.667], [6.178, 8.655, 16.814], [1.696, 3.615, 13.568], [6.912, 6.314, 15.356], [1.777, 8.342, 15.208], [3.383, 9.285, 19.9], [1.285, 5.635, 12.298], [6.362, 4.914, 13.393], [6.339, 9.213, 19.555], [1.124, 0.075, 14.489], [2.779, 4.305, 12.281], [8.98, 5.13, 17.09], [1.457, 3.677, 17.189], [5.022, 2.69, 16.811], [4.157, 4.111, 13.414], [3.988, 7.596, 16.685], [1.27, 6.232, 16.882], [5.061, 0.192, 17.412], [8.6, 6.455, 15.914], [2.649, 6.717, 18.922]]}, "structure_after_r2SCAN": {"cell_angstrom": [10.5, 10.5, 30.0], "elements": "Si O Si O O O O O O Si O O O O Si Si O Si O Si O O O O Si O Si Si O O Si O O Si Si Si O O O Si O Si O O O Si Si Si Si O O O O O O O O O O O Si Si O O Si O O Si O O O O O O O Hf Hf O O Hf O O O Hf O O Hf O Hf O O Hf O Hf O O Hf Hf O O Hf O O Hf O O O O Hf Hf Hf O O O O O Hf O Hf O O O O O O O O Hf Hf O O O Hf Hf Hf O O O O O O Hf Hf O O La O Mo Mo O O La O O O O O La O La Mo O O O O O O O Mo O", "tags": "00010100001101010001111001111001111101100101001000011001000111011110001111212111112121212121211111221211212122221112212222211211122122121222122211111111111111111111111111", "positions_angstrom": [[9.522, 5.212, 6.354], [1.116, 10.161, 7.565], [8.882, 2.516, 6.348], [2.316, 7.931, 12.004], [2.77, 6.05, 5.522], [7.578, 1.217, 12.797], [8.828, 3.955, 5.571], [6.67, 3.954, 8.92], [2.35, 8.626, 5.64], [1.227, 9.735, 5.975], [10.03, 7.694, 12.332], [7.775, 5.992, 12.174], [7.623, 1.512, 6.08], [4.302, 8.012, 10.202], [9.323, 7.994, 6.294], [3.426, 4.468, 9.098], [2.025, 3.406, 5.26], [4.542, 7.228, 8.805], [2.175, 1.933, 7.31], [1.947, 1.379, 11.328], [8.803, 1.484, 10.287], [0.351, 1.787, 8.858], [0.586, 2.331, 11.268], [5.944, 7.46, 7.986], [6.15, 8.318, 6.606], [1.69, 0.286, 12.45], [8.46, 7.386, 11.823], [9.89, 7.985, 9.402], [2.407, 0.694, 9.879], [8.635, 5.38, 7.722], [1.447, 2.0, 5.853], [7.192, 10.205, 10.502], [6.064, 2.114, 10.858], [6.057, 8.977, 13.078], [7.848, 1.968, 14.206], [10.043, 2.499, 10.045], [1.71, 0.561, 5.132], [4.247, 3.093, 9.301], [4.978, 7.798, 12.735], [3.375, 7.465, 6.09], [9.518, 6.581, 5.512], [6.594, 0.753, 11.591], [7.717, 8.217, 6.186], [4.509, 5.672, 9.215], [3.365, 7.484, 7.716], [2.111, 4.739, 6.236], [0.933, 7.097, 11.679], [8.258, 4.146, 8.697], [6.875, 0.624, 7.247], [3.033, 4.495, 7.531], [9.944, 7.774, 7.8], [5.498, -0.176, 12.337], [7.745, 3.575, 14.074], [5.924, 9.937, 6.699], [8.842, 2.826, 7.945], [9.821, 9.58, 9.796], [4.935, 7.755, 5.635], [0.576, 4.932, 6.734], [10.242, 9.147, 5.606], [0.688, 7.269, 10.065], [8.524, 0.034, 9.644], [5.76, 2.657, 9.341], [5.98, 1.523, 8.239], [8.56, 7.431, 10.177], [3.818, 7.404, 11.65], [9.299, 3.98, 9.98], [7.55, 8.546, 12.544], [1.67, 0.915, 8.462], [10.326, 1.927, 5.976], [8.086, 10.448, 8.092], [2.313, 4.463, 10.263], [3.876, 5.797, 11.79], [0.582, 8.266, 20.84], [6.291, 5.951, 18.718], [0.653, 4.105, 24.66], [0.674, 9.66, 19.419], [7.658, 5.55, 23.13], [7.909, 7.688, 16.823], [9.494, 0.511, 19.074], [9.455, 7.004, 20.495], [6.874, 2.868, 17.674], [2.563, 3.39, 18.835], [5.901, 1.714, 22.654], [9.41, 1.833, 20.554], [0.646, 1.661, 24.597], [7.664, 3.037, 20.213], [2.402, 2.957, 24.236], [0.703, 5.754, 21.018], [5.903, 2.964, 24.24], [4.132, 0.612, 21.009], [4.156, 9.355, 24.657], [2.385, 2.208, 20.479], [9.4, 6.957, 22.639], [2.308, 7.012, 20.531], [9.439, 8.508, 19.027], [0.694, 0.63, 21.006], [7.818, 9.704, 19.324], [2.44, 1.954, 17.14], [5.906, 9.684, 22.843], [7.659, 9.362, 24.654], [4.151, -0.381, 19.191], [2.406, 4.428, 22.845], [7.014, -0.039, 17.551], [6.039, 6.988, 20.439], [9.402, 9.683, 22.833], [7.698, 8.196, 20.724], [2.401, 1.707, 22.649], [7.608, 0.514, 20.922], [4.156, 0.298, 23.134], [9.406, 8.211, 24.223], [0.654, 0.295, 23.122], [9.395, 1.711, 22.643], [1.682, 0.828, 15.801], [2.279, 0.804, 18.872], [0.393, 3.09, 20.089], [7.654, 1.669, 24.606], [4.156, 5.546, 23.133], [6.708, 1.484, 15.32], [2.407, 8.209, 24.227], [5.916, 6.962, 22.648], [2.41, 6.955, 22.644], [2.408, 9.68, 22.836], [4.15, 4.107, 24.665], [1.168, 8.779, 17.607], [4.184, 6.287, 20.937], [0.655, 6.914, 24.592], [6.114, 9.165, 14.652], [0.93, 4.592, 18.54], [7.691, 4.611, 18.893], [7.666, 6.918, 24.605], [5.905, 4.434, 22.851], [7.637, 5.678, 20.921], [7.654, 0.302, 23.128], [0.655, 5.541, 23.126], [5.748, 2.196, 20.695], [4.149, 1.664, 24.61], [9.505, 5.446, 19.066], [4.161, 6.915, 24.603], [7.655, 4.112, 24.661], [9.405, 4.428, 22.84], [4.136, 3.207, 20.898], [5.911, 8.212, 24.233], [9.401, 2.958, 24.232], [0.657, 9.355, 24.647], [9.359, 1.625, 14.684], [-0.265, 3.933, 14.94], [5.382, 1.316, 18.991], [1.598, 7.377, 16.567], [5.982, 1.49, 17.026], [3.086, 2.471, 11.746], [9.176, 6.214, 14.657], [5.491, 8.339, 16.556], [1.404, 3.517, 13.503], [6.316, 6.153, 15.18], [1.113, 8.049, 15.034], [2.734, 8.834, 19.749], [1.176, 5.634, 12.3], [6.037, 4.984, 13.024], [5.669, 8.748, 19.304], [0.501, -0.166, 14.226], [2.565, 4.211, 12.304], [8.344, 4.749, 16.857], [0.87, 3.266, 16.951], [4.397, 2.323, 16.633], [3.841, 4.174, 13.527], [3.341, 7.207, 16.422], [0.655, 5.813, 16.639], [4.418, -0.164, 17.211], [7.96, 6.217, 15.88], [1.998, 6.264, 18.713]]}, "run_times": ["melt and quench of 2 cells with the learned potential PET-MAD, 64 runs (170 atoms): 2,538 to 6,444 s each on 4 vCPUs (AMD EPYC, Intel Xeon).", "r²SCAN relaxation, 128 runs (170 atoms): 143 to 1,009 s each on 16 vCPUs (AMD EPYC, Intel Xeon).", "HSE06 single point, 4 runs (170 atoms): 505 to 1,265 s each on 16 vCPUs (AMD EPYC, Intel Xeon)."]}